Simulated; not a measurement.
{"material": "amorphous Al₆₅Si₁₉La₁₆ oxide", "nominal_atomic_percent": {"Al": 25.05, "La": 6.17, "O": 61.46, "Si": 7.32}, "how_its_cells_were_made": "The learned potential PET-MAD-S 1.6 cooled 6 melts of about 97 atoms (starting temperature 3100 to 4000 K) at 69 to 88 K/ps, with its pressure corrected to DFT's, to 45% of their starting temperature, and then to 300 K in a few ps. VASP, in r²SCAN+rVV10 without spin, then relaxed each glass's atoms and volume at 0 K. Springs kept the hot anions from pairing. So fast a quench leaves more disorder than a real glass has, and the composition may really crystallise or unmix.", "cell": "Number 2 of 6. One cell's values scatter about the glass's.", "atoms_in_the_cell": {"Al": 24, "La": 6, "O": 59, "Si": 7}, "structure": {"method": "A learned potential's quench, last relaxed in r²SCAN+rVV10 by our DFT code.", "cubic_cell_side_angstrom": 10.543, "positions_angstrom": {"Al": [[6.09, 7.79, 9.86], [9.65, 4.91, 2.14], [7.92, 6.51, 6.29], [2.5, 8.3, 3.55], [7.16, 3.75, 1.42], [4.91, 8.99, 1.51], [2.62, 4.1, 9.15], [9.43, 8.44, 8.42], [5.65, 1.84, 2.73], [8.5, 3.4, 6.23], [5.34, 10.23, 4.28], [4.68, 5.7, 0.28], [5.33, 5.07, 7.89], [0.05, 5.23, 5.3], [1.52, 6.91, 9.12], [6.83, 10.32, 8.33], [5.85, 7.51, 3.78], [9.9, 7.42, 3.81], [0.83, 2.23, 5.96], [2.35, 0.26, 4.9], [2.83, 3.75, 4.62], [10.54, 2.27, 1.39], [2.01, 9.39, 0.05], [0.48, 7.35, 1.12]], "La": [[5.11, 1.94, 6.5], [4.54, 8.56, 6.96], [9.04, 10.5, 5.56], [9.39, 5.29, 9.22], [8.19, 0.09, 0.63], [4.64, 1.15, 10.35]], "O": [[0.01, 5.63, 0.83], [1.27, 5.21, 8.88], [1.52, 2.95, 1.66], [9.21, 3.26, 1.91], [6.33, 3.51, 3.1], [7.06, 1.31, 9.37], [4.07, 2.41, 1.91], [1.3, 4.05, 5.53], [0.85, 2.1, 7.72], [6.77, 1.84, 1.34], [4.93, 0.21, 8.19], [10.09, 9.25, 3.75], [10.07, 5.55, 3.68], [8.52, 9.81, 8.98], [4.91, 7.39, 0.7], [8.61, 7.04, 7.82], [8.48, 7.46, 4.92], [10.48, 1.71, 10.25], [2.02, 10.1, 3.23], [7.94, 5.44, 1.93], [2.16, 7.66, 7.65], [7.17, 0.49, 6.75], [6.26, 6.04, 6.76], [0.56, 6.88, 5.54], [2.94, 4.54, 3.07], [2.1, 7.6, 0.07], [6.8, 7.96, 2.38], [10.45, 7.58, 9.56], [6.29, 8.59, 8.29], [3.52, 9.85, 0.71], [9.31, 7.6, 1.97], [6.15, 9.54, 0.15], [8.58, 3.1, 7.94], [10.21, 0.84, 2.37], [5.72, 4.49, 0.75], [0.78, 0.46, 5.59], [5.97, 8.76, 5.0], [2.57, 2.04, 5.03], [6.0, 5.87, 4.13], [4.51, 3.91, 5.1], [4.2, 8.13, 3.17], [5.11, 6.29, 9.16], [1.18, 7.45, 2.83], [10.46, 8.93, 7.02], [5.29, 10.45, 2.53], [7.64, 7.15, 10.49], [6.0, 1.3, 4.4], [3.18, 4.61, 0.34], [9.13, 5.05, 6.26], [2.23, 8.69, 5.32], [6.05, 3.46, 8.36], [0.57, 9.34, 1.15], [7.95, 3.7, 10.27], [2.52, 2.38, 9.6], [9.63, 2.36, 5.46], [4.0, 10.44, 5.42], [3.73, 4.34, 7.85], [6.91, 3.62, 5.6], [1.64, 10.47, 9.27]], "Si": [[0.46, 10.02, 2.65], [2.97, 3.63, 1.74], [1.16, 8.08, 6.41], [7.84, 7.02, 1.55], [5.96, 4.31, 4.46], [1.17, 1.48, 9.17], [7.41, 2.86, 9.01]]}}, "density": {"method": "The volume that VASP's r²SCAN+rVV10 gave after the learned potential's quench.", "known_error": "It was 4% from the measured density (root mean square) in 45 oxide glasses and dense films.", "g_per_cm3": 3.71}, "thermal_conductivity": {"method": "Calculated by the harmonic theory of Allen and Feldman, in r²SCAN+rVV10 without spin, by our plane-wave PAW DFT code. That relaxed the cell's atoms again at its volume, to 0.003 eV/Å, and found its force constants by perturbation theory, at 500 eV and Γ. They were interpolated to 4×4×4 wavevectors, with the long-ranged forces of the Born charges. A mode's diffusivity sums its couplings to the others by the heat flux, and we gave that sum's delta function a Gaussian's standard deviation of 1.5 meV, which is four spacings of the lower half of the modes. The modes have Bose–Einstein statistics, and the structure is frozen at every temperature. Anharmonicity, the long free paths of sound waves, any electrons' heat and a film's interfaces are left out.", "known_error": "It usually reads low, and it failed its check on films. For about 55 bulk oxide glasses at room temperature, it gave a median 0.8 of the measured value, and 0.65 to 1.1 for eight in ten. About a quarter of those were measured as diffusivities, which we multiplied by our own heat capacities. For 19 oxide and nitride films the median was 0.8 too, but that range was 0.5 to 1.6, and it predicted the changes between one laboratory's films no better than assuming none. In–Zn and In–Ga–Zn oxides read 0.45 to 0.75, and no oxide of Hf or Zr could be checked. Other temperatures are nearly unchecked, and the cold values can be much lower still, as Si₃N₄'s was at 100 K.", "at_300_k_w_per_m_k": 1.03, "along_x_y_and_z_at_300_k_w_per_m_k": [0.949, 1.12, 1.03], "by_temperature_w_per_m_k": {"100 K": 0.428, "150 K": 0.651, "200 K": 0.819, "250 K": 0.942, "300 K": 1.03, "400 K": 1.15, "500 K": 1.22, "600 K": 1.26}}, "dielectric_response": {"method": "Perturbation theory in r²SCAN+rVV10 by our DFT code, on a shifted 2×2×2 mesh, with the ions' part from the harmonic modes at Γ. One soft mode can dominate that part in a cell.", "known_error": "These weren't themselves checked against measurements. In 356 oxide cells both constants were a median 2% above those of a method in VASP, whose static constant erred by about 25% against measured oxides. That one was 1.6 to 1.8 times too high for five of nine films with much La or Zr, and only 0.4 to 0.6 of the four highest measured constants, those of Nb₂O₅, SrTa₂O₆, LaLuO₃ and a bismuth borate.", "electronic_dielectric_constant": 2.97, "static_dielectric_constant": 10.4, "mean_born_charges_e": {"Al": 2.75, "La": 3.92, "O": -1.9, "Si": 3.2}}, "run_times": ["r²SCAN+rVV10 relaxation, perturbation theory with a field and Allen–Feldman sums in our DFT code (96 atoms): 411 s on 16 vCPUs (AMD EPYC)."]}